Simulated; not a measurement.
{"formula": "RbK2YI6", "space_group": "R3", "property": "electric field gradients and quadrupole couplings", "method": {"name": "r²SCAN+rVV10", "program": "dft", "known_error": "In our tests on 74 crystals, 83 quadrupole couplings of various elements lay typically 10% from the measured ones, and within 25% four times in five, though small ones can be far off."}, "notes": ["The gradients are for atoms at rest. Vzz is the tensor's principal value of largest size. A coupling is the size of eQVzz/h, for the isotope's tabulated quadrupole moment Q (Stone, IAEA, INDC(NDS)-0833, 2021). A site's number counts its element's sites in the structure's order.", "Spin–orbit coupling is left out, which can move the gradients at and beside I. In our tests it moved some heavy elements' by next to nothing, and Bi's in Bi₂Se₃ by over half.", "The remaining notes are on the crystal's structure and ground state.", "The gap of a halide in r²SCAN+rVV10 is typically 25 to 35% too narrow, by our tests.", "With spin–orbit coupling a gap in r²SCAN+rVV10 is usually too narrow, so it needn't be nearer the real one than the gap without."], "values": {"sites": {"Rb": {"Vzz_1e21_V_per_m2": 1.23, "asymmetry": 0.0, "isotope": "87Rb", "quadrupole_coupling_size_MHz": 3.97, "highest_NQR_line_MHz": 1.99}, "K1": {"Vzz_1e21_V_per_m2": 0.77, "asymmetry": 0.0, "isotope": "39K", "quadrupole_coupling_size_MHz": 1.12, "highest_NQR_line_MHz": 0.56}, "K2": {"Vzz_1e21_V_per_m2": 0.32, "asymmetry": 0.0, "isotope": "39K", "quadrupole_coupling_size_MHz": 0.464, "highest_NQR_line_MHz": 0.232}, "Y": {"Vzz_1e21_V_per_m2": -0.34, "asymmetry": 0.0}, "I1": {"Vzz_1e21_V_per_m2": 14.5, "asymmetry": 0.29, "Vzz_axis": "towards a neighbouring Y", "isotope": "127I", "quadrupole_coupling_size_MHz": 241, "highest_NQR_line_MHz": 71.2}, "I2": {"Vzz_1e21_V_per_m2": 15.7, "asymmetry": 0.33, "Vzz_axis": "towards a neighbouring Y", "isotope": "127I", "quadrupole_coupling_size_MHz": 260, "highest_NQR_line_MHz": 76.5}}}, "structure": {"cell": {"a": 8.624, "c": 22.074}, "sites": [["Rb", "3a", 0, 0, 0], ["K", "3a", 0, 0, 0.1985], ["K", "3a", 0, 0, 0.7155], ["Y", "3a", 0, 0, 0.512], ["I", "9b", -0.0019, 0.7198, 0.5959], ["I", "9b", 0.0592, 0.3586, 0.1021]], "relaxed_in": "r²SCAN+rVV10", "starting_structure": "a calculated one from the Alexandria database"}, "ground_state": {"method": "r²SCAN+rVV10", "program": "dft", "energy_above_hull_meV_per_atom": 40, "magnetic_order": "none"}, "notes_on_the_results": {"notes": ["By Löwdin's projections, I1's p orbital along the axis of Vzz holds 1.77 electrons, and the two across it 1.90 each on average; I2's p orbital along the axis of Vzz holds 1.77 electrons, and the two across it 1.90 each on average. These counts move charge from anions to cations, so they compare only between sites with like neighbours, and to about 0.03 electron. In our tests an imbalance of under 0.2 electron followed the gradient poorly."]}, "run_times": {"this_property": ["r²SCAN+rVV10 single point with electric field gradients (10 atoms, 98 k-points): 49 s on 4 vCPUs (Intel Xeon).", "r²SCAN+rVV10 single point (10 atoms, 98 k-points): 61 s on 4 vCPUs (Intel Xeon).", "Together these used 7.3 vCPU-minutes."]}}